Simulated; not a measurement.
{"formula": "Al2SbAs", "space_group": "P-4m2", "property": "a dopant's or impurity's charge states, levels and formation energy", "of": {"defect": "Er on Al's site"}, "series": ["Guests on Al's site in Al2SbAs (P-4m2)", "Er on Al's site in different crystals"], "results": {"r²SCAN+rVV10": {"method": {"name": "r²SCAN+rVV10 supercell at one k-point, searched from several starting structures in PBEsol, corrected for its size, and set against HSE06's band edges, with the energies of the states that are stable or nearly so from a larger supercell of 96 atoms at four k-points, with the 4f electrons of Er held in the core, as many as Er³⁺ has", "program": "VASP 6.6.1 for the supercells and the alignment of the band edges, and our DFT code for the host's permittivities, gap in HSE06 and competing phases, with our own scripts for the search, the relaxations and the size correction", "known_error": "As it's run here, against 16 measured levels of s and p elements on a site (12 in Si or Ge), this method was 0.09 eV off on average, or 7% of the gap (34% at worst), where guessing mid-gap is 31% off. That passed our mark. It gave no value for 2 more. The tests of the method as it's run here weren't blind: the calculation, and our rules for which values count, were refined after results on those cases had been seen, though nothing was fitted to them. Any level at which the 4f shell of Er gains or loses an electron is missing, and so is any charge that needs one. Formation energies were checked only for 8 interstitial 3d metals in Si, and were 0.43 eV (16%) from measured ones on average, and mostly too low.", "formation_energies": "They are VASP's, all raised by 0.03 eV, which is our DFT code's difference from it on single points at a charge of 0, each with its own elements. That is because VASP's PAW files here are lighter."}, "values": {"host_band_gap_in_HSE06_eV": 1.33, "stable_charges": [0], "transition_levels": [], "formation_energy_with_fermi_level_at_valence_band_top_eV": {"+2": 2.9, "+1": 2.31, "0": 1.96, "-1": 3.79}, "formation_energy_with_fermi_level_in_mid_gap_eV": 1.96, "growth_for_these_energies": {"favours_the_defect": "most", "chemical_potentials_from_elements_at_0_K_eV": {"Er": -2.35, "Al": 0.0}, "in_equilibrium_with": ["the phases into which the crystal would decompose, in its place", "solid AlAs from the Materials Project", "solid ErAs from the Materials Project"]}}, "bader_charges": {"method": "Bader's partition of r²SCAN+rVV10's density in our DFT code, on VASP's structures and spins, in units of e. They are usually much smaller than formal charges.", "by_the_cell's_charge": {"0": {"guest": 1.66, "atom_that_it_replaces": 1.99, "nearest_neighbours": [{"element": "Sb", "count": 2, "mean_charge": -1.81, "in_the_perfect_crystal": -1.91}, {"element": "As", "count": 2, "mean_charge": -2.02, "in_the_perfect_crystal": -2.06}]}}}, "second_code": {"method": "Our DFT code repeated the stable states in r²SCAN+rVV10 as single points on VASP's structures and spins, with its own PAW files and its own energies of the elements. It then searched each for a lower electronic state, with the spin free and the atoms held. The structures, the band edges, any change in a larger supercell and any hydrogen-like estimate are taken from the first calculation, so those aren't checked.", "formation_energy_from_the_elements_in_mid_gap": {"VASP_eV": -0.42, "dft_eV": -0.39, "difference_as_percent": 7.8}, "search_by_charge": {"0": "It found no state more than 0.05 eV lower."}}}, "HSE06": {"method": {"name": "HSE06 supercell at one k-point, with the atoms relaxed from where r²SCAN+rVV10 left them after a search in PBEsol, and corrected for its size, with r²SCAN+rVV10's changes of energy in a larger supercell of 96 atoms at four k-points, with the 4f electrons of Er held in the core, as many as Er³⁺ has", "program": "Our DFT code, after the semilocal runs in VASP 6.6.1, with our own scripts for the search, the relaxations and the size correction", "known_error": "As it's run here, against 18 measured levels of s and p elements on a site (13 in Si or Ge), this method was 0.08 eV off on average, or 9% of the gap (36% at worst), and mostly too high, where guessing mid-gap is 32% off. That passed our mark. The tests of the method as it's run here weren't blind: the calculation, and our rules for which values count, were refined after results on those cases had been seen, though nothing was fitted to them. Any level at which the 4f shell of Er gains or loses an electron is missing, and so is any charge that needs one."}, "values": {"host_band_gap_eV": 1.34, "stable_charges": [0], "transition_levels": []}}, "DD-RSH-CAM": {"method": {"name": "DD-RSH-CAM supercell at one k-point, with the atoms relaxed from where r²SCAN+rVV10 left them after a search in PBEsol, and corrected for its size, with r²SCAN+rVV10's changes of energy in a larger supercell of 96 atoms at four k-points, with the 4f electrons of Er held in the core, as many as Er³⁺ has", "program": "Our DFT code, after the semilocal runs in VASP 6.6.1, with our own scripts for the search, the relaxations and the size correction", "known_error": "As it's run here, against 16 measured levels of s and p elements on a site (13 in Si or Ge), this method was 0.10 eV off on average, or 10% of the gap (42% at worst), and mostly too high, where guessing mid-gap is 31% off. That passed our mark. It gave no value for 2 more. The tests of the method as it's run here weren't blind: the calculation, and our rules for which values count, were refined after results on those cases had been seen, though nothing was fitted to them. Any level at which the 4f shell of Er gains or loses an electron is missing, and so is any charge that needs one."}, "values": {"host_band_gap_eV": 1.42, "stable_charges": [0], "transition_levels": []}}}, "agreement": "The functionals r²SCAN+rVV10, HSE06 and DD-RSH-CAM agree that this defect stays neutral, with no donor or acceptor level. These results aren't independent: the hybrids start from r²SCAN+rVV10's structures and spins, or from each other's, and try no other charge, and r²SCAN+rVV10 takes HSE06's band edges.", "formation_energy_from_the_elements_in_mid_gap": {"about": "The guest comes from its element at 0 K, and any atom that it replaces returns to its own, so no compound limits their chemical potentials. The Fermi level is in the middle of HSE06's gap, and each method has its own lowest charge there. The elements have r²SCAN's structures and magnetic orders in each method, but for weak moments and moves worth under 0.05 eV, and any change that r²SCAN found in a larger supercell is added in each. Unless it's noted otherwise, the r²SCAN and rev-vdW-DF2 values are VASP's, shifted by our DFT code's difference from it on single points in r²SCAN. The HSE06 value comes from the same code and supercells as its levels, with no dispersion forces. The rev-vdW-DF2 value comes from single points in VASP on r²SCAN's structures and spins, at each charge within 0.5 eV of the lowest in r²SCAN. HSE06's and rev-vdW-DF2's formation energies haven't been checked against measurements. The 4f electrons of Er are held in the core, in the metal too, which may move all these values alike by some tenths of an eV.", "r²SCAN+rVV10": {"program": "VASP, shifted towards our DFT code", "charge": 0, "energy_eV": -0.39}, "HSE06": {"program": "our DFT code", "charge": 0, "energy_eV": -0.28, "by_charge_with_fermi_level_at_valence_band_top_eV": {"0": -0.28}}, "rev-vdW-DF2": {"program": "VASP, shifted towards our DFT code", "charge": 0, "energy_eV": 0.01}, "agreement": {"on_the_sign": "too near zero to tell", "spread_eV": 0.4, "spread_as_percent_of_the_mean_size": 176}}, "explaining_quantities": {"about": "These are for the first supercell, and the charges that came out stable, except those whose energy is only an estimate. Each functional relaxes from the last one's structure, and stops once it's predicted to gain under 8 meV more (16 in r²SCAN, after its first step), so distances may be a few hundredths of an Å off its own minimum, or still the last one's. One k-point can split bonds that should be equal, by as much as 6% for a soft centre in a narrow gap, and so a splitting of that size doesn't show a real distortion. A guest's move off its site may be false too. Orbitals are Kohn–Sham ones at the supercell's one k-point, which misses the band edges, and count from that functional's own valence-band top with no correction for the cell's charge, so they aren't transition levels. The nearest atoms needn't all be bonded.", "host_band_edges_on_r²SCAN+rVV10's_structure_with_the_mean_potentials_aligned": {"r²SCAN+rVV10": {"valence_band_top_eV": 0.0, "conduction_band_bottom_eV": 1.02}, "HSE06": {"valence_band_top_eV": -0.25, "conduction_band_bottom_eV": 1.08}}, "host_static_permittivity_in_r²SCAN_principal_values": [11.1, 11.1, 11.2], "r²SCAN+rVV10": {"moments_and_shares": "within VASP's atomic spheres", "nearest_atoms_of_the_replaced_atom_Å": {"As": [2.49, 2.5], "Sb": [2.63, 2.63]}, "by_charge": {"0": {"no_atom_moved_in_this_functional": true, "nearest_atoms_Å": {"As": [2.72, 2.72], "Sb": [2.87, 2.88]}, "guest_off_its_site_Å": 0.21, "largest_move_of_a_host_atom_Å": 0.34, "the_cell's_moment_μB": 0, "highest_filled_orbital": {"eV": -0.27, "percent_on_the_guest": 16}, "lowest_empty_orbital": {"eV": 1.45, "percent_on_the_guest": 20}}}}, "HSE06": {"moments_and_shares": "Hirshfeld's and Voronoi's, in our DFT code", "nearest_atoms_of_the_replaced_atom_Å": {"As": [2.5, 2.5], "Sb": [2.62, 2.62]}, "by_charge": {"0": {"nearest_atoms_Å": {"As": [2.74, 2.74], "Sb": [2.92, 2.92]}, "guest_off_its_site_Å": 0.22, "largest_move_of_a_host_atom_Å": 0.37, "the_cell's_moment_μB": 0, "highest_filled_orbital": {"eV": -0.29, "percent_on_the_guest": 7}, "lowest_empty_orbital": {"eV": 1.8, "percent_on_the_guest": 6}}}}, "DD-RSH-CAM": {"moments_and_shares": "Hirshfeld's and Voronoi's, in our DFT code", "nearest_atoms_of_the_replaced_atom_Å": {"As": [2.5, 2.5], "Sb": [2.62, 2.62]}, "by_charge": {"0": {"nearest_atoms_Å": {"As": [2.74, 2.75], "Sb": [2.9, 2.9]}, "guest_off_its_site_Å": 0.21, "largest_move_of_a_host_atom_Å": 0.37, "the_cell's_moment_μB": 0, "highest_filled_orbital": {"eV": -0.31, "percent_on_the_guest": 7}, "lowest_empty_orbital": {"eV": 1.86, "percent_on_the_guest": 6}}}}}, "structure": {"host": {"relaxed_in": "r²SCAN+rVV10", "relaxed_by": "our DFT code", "cell": {"a": 4.179, "c": 5.918}, "sites": [["Al", "2g", 0, 0.5, 0.2691], ["Sb", "1a", 0, 0, 0], ["As", "1c", 0.5, 0.5, 0.5]], "starting_structure": "an ordered model of a disordered alloy, made by putting other elements into a structure from the Materials Project or the Crystallography Open Database and relaxing it with the learned potential PET-OMat"}, "defect_in_r²SCAN+rVV10": {"supercell_vectors_Å": [[-4.179, -8.358, -5.918], [4.179, -8.358, 5.918], [-8.358, 4.179, 5.918]], "the_16_nearest_atoms_from_the_guest_by_charge_Å": {"0": [["As", -2.39, -0.03, 1.29], ["As", 2.38, -0.02, 1.32], ["Sb", -0.01, 2.13, -1.93], ["Sb", -0.01, -2.15, -1.91], ["Al", -2.17, 2.08, 2.55], ["Al", 2.15, 2.09, 2.58], ["Al", -2.16, -2.14, 2.56], ["Al", 2.16, -2.12, 2.58], ["Al", -0.02, 4.1, -0.2], ["Al", 0.03, -4.14, -0.2], ["Al", 4.3, 0.0, -0.17], ["Al", -4.31, -0.04, -0.23], ["Al", 2.12, 2.07, -3.44], ["Al", 2.11, -2.12, -3.44], ["Al", -2.13, 2.09, -3.45], ["Sb", -0.01, 2.06, 4.08]]}}}, "notes": {"on all the methods": ["Charges from +2 to −2 were calculated, in a supercell of 48 atoms whose images lie 11.1 Å apart. There, at one mean-value k-point, away from Γ, VASP relaxed 41 defect structures with PBEsol, and then, with r²SCAN+rVV10, the best at each charge that the defect held. A relaxation stops, often at its first step in the second functional, once it is predicted to gain under 4 meV more in the first or 8 meV in the second (16 after its first step), and that gain is counted. One that runs out of steps may have up to 50 meV left. The size correction (after Kumagai and Oba) uses a static permittivity of 11.1 to 11.2 by axis. Of the structures in PBEsol, 16 began from random distortions, at charges of +1 and 0, and ten of these came to no usable end. Where PBEsol left other forms near the best there, the lowest few were relaxed in r²SCAN+rVV10 too. Last, two in PBEsol began from the best structure of a nearby charge. That stage found no clearly lower state that is counted.", "The 4f electrons of Er are held in the core, so any band edge, level or trapping that they would bring is left out.", "An electron that might trap itself beside it wasn't sought.", "Only the nearest neighbours are listed, so longer bonds may be left out.", "Every value leaves out spin–orbit coupling, which in r²SCAN+rVV10 narrows the host's gap by 0.17 eV (17%).", "The host was relaxed with its symmetry kept. On a coarser k-mesh that both codes took, VASP's gap with the supercell's PAW files differs from our DFT code's in HSE06 by +0.025 eV (+1.9%), and in DD-RSH-CAM by +0.101 eV (+7.2%). The conduction-band bottom is set by our DFT code's gap, so depths below it from VASP's cells would change by as much against VASP's own.", "DD-RSH-CAM's share of exact exchange comes from the electronic permittivity in r²SCAN, and wasn't made self-consistent. Fitted to the screening in the random-phase approximation on r²SCAN's bands, its inverse range is 1.17 Å⁻¹.", "The search can still miss a lower structure. In 91 settled defects of a random sample, twelve further random starting structures at each charge that they held lowered the least energy at some Fermi level by over 0.1 eV in 11, in r²SCAN's first supercell. The median of those falls was 0.4 eV (17% of the gap), and the largest 1.9 eV. Counting unstable charges too, 27 of 424 states fell by over 0.1 eV. This record's values include no such further random structures.", "To scale any error here, 0.1 eV is 7.5% of this crystal's gap in HSE06. The tests and other runs of ours that the methods' notes cite mostly used earlier builds of the programs."], "on r²SCAN+rVV10": ["Aligned by the mean electrostatic potential, HSE06's valence-band top lies 0.25 eV below r²SCAN+rVV10's, and its conduction-band bottom 0.06 eV above r²SCAN+rVV10's, whose gap is 1.02 eV with the supercell's settings. Unless it is said below, a deep level stays put while those edges move, so its depth changes by that edge's shift.", "With r²SCAN+rVV10, VASP also relaxed the states that are stable or nearly so in a larger supercell, of 96 atoms whose images lie 14.5 Å apart, and corrected them likewise. That changed their energies by +0.05 eV at 0. In that cell they and the perfect crystal were last relaxed with four k-points in place of one, which by itself changed their energies by up to 0.05 eV. The results include those changes, while the structures are the first cell's. Any other charge takes the change of the nearest one that was repeated. Counting from the valence-band top, the first cell alone gave no level in the gap.", "The defect is neutral at every Fermi level, with no level in the gap. No positive state was found to be stable in the gap (though the crossing (+1/0) lies only 0.35 eV inside the valence band).", "At a charge of 0, it has 2 As at 2.72 Å and 2 Sb at 2.88 Å, where Al had 2 As at 2.50 Å and 2 Sb at 2.63 Å.", "These energies put the crystal 37 meV per atom above its competing phases of other formulas, so it is taken as level with them, which narrows the chemical potentials' range or fixes them.", "With the Fermi level at the valence-band top, the formation energy is 5.87 eV at a charge of −2. By these runs that charge is never stable, and in a larger cell the defect may not keep it.", "At a charge of +2, +1 and −1, where it isn't stable, the last carriers may be the band's own, which only so small a cell holds near the defect.", "The chemical potentials rest on energies at 0 K in r²SCAN+rVV10, by our DFT code, of the elements, the host and any competing phases, each relaxed within its symmetry and searched for lower magnetic states in small cells. Those phases were picked from lists of known and predicted crystals by earlier calculations and learned potentials' estimates, so one may have been missed. Unmeasured cells that seem to be only the host with a little of the guest weren't counted.", "The formation energy depends only on the difference between the two chemical potentials, and other pairs may give the same.", "In our DFT code's runs too the 4f electrons of Er were held in the core, which can put a potential that is counted from the metal some tenths of an eV off."], "on HSE06": ["Our DFT code then relaxed the perfect cell and five of the defect's structures in HSE06, on the same lattice but without dispersion forces. The perfect cell's atoms moved by up to 0.01 Å, which gained 0.01 eV, and the defect's structures were given the same moves beforehand. The valence-band top and the gap of 1.34 eV are HSE06's by our DFT code for the crystal's own cell, whose atoms were relaxed likewise, but on a k-mesh and with its symmetry kept. That widened the gap by 0.01 eV.", "At each structure's end our DFT code searched for a lower electronic state, with the net spin free. The atoms were held in that search, so it can miss a state that is lower only once they have moved. For the states that count it found none more than 0.03 eV lower.", "With r²SCAN+rVV10, VASP also relaxed the states that are stable or nearly so in a larger supercell, of 96 atoms whose images lie 14.5 Å apart, and corrected them likewise. That changed their energies by +0.05 eV at 0. In that cell they and the perfect crystal were last relaxed with four k-points in place of one, which by itself changed their energies by up to 0.05 eV. HSE06 wasn't run in that cell, and its energies at those charges are given the same changes. Any other charge takes the change of the nearest one that was repeated.", "The defect is neutral at every Fermi level, with no level found in the gap. No positive state was found to be stable in the gap (though the crossing (+1/0) lies only 0.24 eV inside the valence band). No negative state was found to be stable in the gap (though the crossing (0/−1) lies only 0.44 eV inside the conduction band).", "Counting from the valence-band top, the study from r²SCAN+rVV10's energies, in HSE06's gap of 1.33 eV on r²SCAN's structure, has no level in the gap.", "At a charge of 0, it has 2 As at 2.74 Å and 2 Sb at 2.92 Å, where Al had 2 As at 2.50 Å and 2 Sb at 2.62 Å.", "At a charge of +2 it can rearrange, but the best such structure that was found misses being stable by 0.54 eV where it comes nearest: it has 2 As at 2.74 Å and 2 Sb at 2.97 to 3.10 Å, where Al had 2 As at 2.50 Å and 2 Sb at 2.62 Å, and lies 0.5 Å off the site, and one Sb atom has moved 0.9 Å away from the defect's site, and two Sb have formed a bond of 2.98 Å.", "The defect's own relaxation in HSE06 gained 0.03 eV at +2, 0.02 eV at +1, 0.01 eV at 0, 0.01 eV at −1 and 0.01 eV at −2."], "on DD-RSH-CAM": ["Our DFT code then relaxed the perfect cell and five of the defect's structures in DD-RSH-CAM, on the same lattice but without dispersion forces. The perfect cell's atoms moved by up to 0.01 Å, which gained 0.00 eV, and the defect's structures were given the same moves beforehand. The valence-band top and the gap of 1.42 eV are DD-RSH-CAM's by our DFT code for the crystal's own cell, whose atoms were relaxed likewise, but on a k-mesh and with its symmetry kept. That widened the gap by 0.01 eV. DD-RSH-CAM's share of exact exchange falls from 100% at short range to 11% at long range, which is the inverse of the crystal's electronic permittivity, and is half way between at 0.4 Å.", "At each structure's end our DFT code searched for a lower electronic state, with the net spin free. The atoms were held in that search, so it can miss a state that is lower only once they have moved. For the states that count it found none more than 0.03 eV lower.", "With r²SCAN+rVV10, VASP also relaxed the states that are stable or nearly so in a larger supercell, of 96 atoms whose images lie 14.5 Å apart, and corrected them likewise. That changed their energies by +0.05 eV at 0. In that cell they and the perfect crystal were last relaxed with four k-points in place of one, which by itself changed their energies by up to 0.05 eV. DD-RSH-CAM wasn't run in that cell, and its energies at those charges are given the same changes. Any other charge takes the change of the nearest one that was repeated.", "The defect is neutral at every Fermi level, with no level found in the gap. No positive state was found to be stable in the gap (though the crossing (+1/0) lies only 0.16 eV inside the valence band). No negative state was found to be stable in the gap (though the crossing (0/−1) lies only 0.34 eV inside the conduction band).", "Counting from the valence-band top, the study from r²SCAN+rVV10's energies, in HSE06's gap of 1.3 eV, has no level in the gap.", "At a charge of 0, it has 2 As at 2.75 Å and 2 Sb at 2.90 Å, where Al had 2 As at 2.50 Å and 2 Sb at 2.62 Å.", "At a charge of +2 it can rearrange, but the best such structure that was found misses being stable by 0.39 eV where it comes nearest: it has 2 As at 2.74 Å and 2 Sb at 2.99 to 3.10 Å, where Al had 2 As at 2.50 Å and 2 Sb at 2.62 Å, and lies 0.6 Å off the site, and one Sb atom has moved 0.9 Å away from the defect's site, and two Sb have formed a bond of 3.00 Å.", "The defect's own relaxation in DD-RSH-CAM gained 0.03 eV at +2, 0.02 eV at +1, 0.01 eV at 0, 0.02 eV at −1 and 0.01 eV at −2."]}, "run_times": ["HSE06 single point, with a search for lower states, in our DFT code (48 atoms): 234 s on 8 vCPUs (AMD EPYC).", "HSE06 relaxation, with a search for lower states, in our DFT code, 6 runs (48 atoms): 152 to 800 s each on 8 vCPUs (AMD EPYC, Intel Xeon).", "HSE06 band edges of the host in our DFT code, 2 runs (4 atoms): 8 to 9 s each on 16 vCPUs (AMD EPYC, Intel Xeon).", "HSE06 relaxation of the host's own cell in our DFT code (4 atoms): 9 s on 8 vCPUs (AMD EPYC).", "DD-RSH-CAM single point, with a search for lower states, in our DFT code (48 atoms): 528 s on 8 vCPUs (Intel Xeon).", "DD-RSH-CAM relaxation, with a search for lower states, in our DFT code, 6 runs (48 atoms): 227 to 1,214 s each on 8 vCPUs (Intel Xeon).", "DD-RSH-CAM band edges of the host in our DFT code, 2 runs (4 atoms): 10 to 12 s each on 16 vCPUs (Intel Xeon).", "DD-RSH-CAM relaxation of the host's own cell in our DFT code (4 atoms): 16 s on 8 vCPUs (Intel Xeon).", "HSE06 single point of a reference in our DFT code, 2 runs (1 to 2 atoms): 11 to 21 s each on 8 vCPUs (AMD EPYC).", "r²SCAN+rVV10 single point, with a search for lower states, in our DFT code, 2 runs (48 atoms): 51 to 94 s each on 8 vCPUs (AMD EPYC, Intel Xeon).", "r²SCAN+rVV10 single point of a reference in our DFT code, 2 runs (1 to 2 atoms): 3 to 5 s each on 8 vCPUs (AMD EPYC)."]}